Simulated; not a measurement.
{"formula": "CsAgV2Cl8", "space_group": "P-3", "property": "magnetocrystalline anisotropy and orbital moments", "method": {"name": "r²SCAN with spin–orbit coupling, in the projected form, by second variation", "program": "dft", "known_error": "Our tests hardly cover such a crystal, and so don't give its error. r²SCAN has no unique form for spins that can tilt. On 60 random magnets with small cells, in the DFT code but with older PAW data and coarser k-meshes, the spin–orbit part in its multicollinear form, which we trust less, differed from the projected form's by a median of 21%, and had the other sign for 6. In the projected form, second variation came within 10% of self-consistent runs for 56 of the 58 of those that had both."}, "notes": ["These values belong to the calculated collinear order, which may well not be the real one, and another order would have others.", "The anisotropy is for 0 K, and includes the dipolar energy. We haven't tested the orbital moments against measurements.", "The remaining notes are on the crystal's structure and ground state.", "In our tests on five chlorides and bromides, the gap in r²SCAN with a U was up to 1.5 eV too narrow.", "r²SCAN+U+rVV10 can choose the wrong magnetic order, or give one to a crystal that really has none."], "caution": "Some of these results are doubtful; see the notes after them.", "structure": {"cell": {"a": 6.446, "c": 9.212}, "sites": [["Cs", "1a", 0, 0, 0], ["Ag", "1b", 0, 0, 0.5], ["V", "2d", "1/3", "2/3", 0.2575], ["Cl", "2d", "1/3", "2/3", 0.0153], ["Cl", "6g", -0.0036, 0.3351, 0.3246]], "relaxed_in": "r²SCAN+U+rVV10 (U = 1 eV on V)", "starting_structure": "a calculated one from the Alexandria database"}, "values": {"anisotropy_constant_MJ_per_m3": 0.012, "anisotropy_energy_meV_per_magnetic_atom": 0.012, "easy_axis": "c", "direction_is_clear_of_the_known_error": false, "spin_magnetisation_T": 0.14, "orbital_moments_μB": {"spins along c": {"V": -0.031}, "spins along a": {"V": -0.029}}}, "ground_state": {"method": "r²SCAN+U+rVV10", "program": "dft", "energy_above_hull_meV_per_atom": 89, "magnetic_order": "ferromagnetic", "kind_of_order_is_decided_in_this_method": false}, "notes_on_the_results": {"notes": ["These values may be far off, even in sign, since it is an insulator whose V has 2 of one spin's d orbitals, and none of the other's, over 80% full.", "Spin–orbit coupling is added to the collinear state by second variation. In r²SCAN the spin moments within atomic spheres are V 1.64 μB. This calculation leaves out the U, so its moments and gap differ from the ground state's. Without spin–orbit coupling, and on a rough k-mesh, the gap is about 1.7 eV.", "The easy axis comes out as c. Spins at right angles to it, along a, cost 0.0121 meV per magnetic atom more, so K = 0.0117 MJ/m³. K is less than semilocal functionals usually miss by in an insulator, so which direction is easier isn't settled.", "In meV per magnetic atom, the energy along a less that along c is made of +0.0116 from spin–orbit coupling in second variation and +0.0005 from the dipolar fields between the atoms (without a sample's shape). Half the change in each element's spin–orbit energy is Cs +0.0002, Ag +0.0067, V +0.0054, Cl −0.0010. That splits what two elements cause together equally between them, and would add up to the first part if second order were exact.", "Orbital moments are means over a site's atoms, projected on orthogonalised (Löwdin) atomic orbitals, in second variation, and positive where parallel to the atom's spin.", "The anisotropy field 2|K|/M would be 0.209 T and the hardness 0.86, but no field, magnetic hardness or energy product is given as a value, since K's sign isn't settled.", "The dipolar part is summed over the spin density of the run without spin–orbit coupling. It leaves out each atom's field on itself, taking an atom to be all the points that lie nearest to it. With touching spheres as the atoms, it would be +0.0009 meV per magnetic atom, in place of +0.0005.", "In its projected form, r²SCAN sees the spin density only along the direction that is being tested, so a tilt of the spins away from that direction has no exchange field.", "The finest k-mesh has 192 points, with a smearing of 0.05 eV. The directions are compared by their free energies at that smearing. The PAW data and the cutoff, of 462 eV, are the defaults of the DFT code.", "The remaining notes are on the crystal's structure and ground state.", "The magnetic order is undecided, since the lowest states are too close to rank with confidence.", "The gap depends on the order: in r²SCAN+U+rVV10 and on the same k-points, another state, with opposed spins and no net moment, has a gap that is 0.17 eV wider."]}, "run_times": {"this_property": ["r²SCAN single point (12 atoms, 24 k-points, spin-polarised): 10 s on 4 vCPUs (Intel Xeon).", "NumPy and SciPy, dipolar sum over the spin density: 10 s on 4 vCPUs (Intel Xeon).", "r²SCAN single point with force-theorem magnetic anisotropy, continued from the converged state, 2 runs (12 atoms, 24 k-points, spin-polarised): 27 s and 96 s (192-point k-mesh for the non-self-consistent bands) on 4 vCPUs (Intel Xeon).", "Together these used 9.5 vCPU-minutes."]}}